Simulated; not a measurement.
{"formula": "Rb2NaCo(CN)6", "space_group": "P2_1/c", "property": "Bader charges", "method": {"name": "r²SCAN, with Bader's analysis of the density", "program": "our DFT code", "known_error": "In our tests on over 100 crystals, our DFT code's and VASP's mean charges of an element differed by 0.01 e in the median, and by about 0.3 e at most, in perchlorates, where our DFT code's match a calculation with all the electrons."}, "notes": ["A Bader charge is not an oxidation state: in a salt it's usually smaller, and in an alloy it also counts how the atoms share the space.", "Our own script averages the atoms' charges, and gives any maximum of the density on a bond between two like atoms of a non-metal or metalloid to those atoms.", "The remaining notes are on the crystal's structure and ground state.", "The gap in r²SCAN is typically 20 to 30% too narrow, by our tests.", "r²SCAN puts the magnetic metals Cr, Fe and Co too low in energy beside many of their compounds, so this crystal's energy above the hull may be too high."], "values": {"mean_charges_e": {"Rb": 0.9, "Na": 0.9, "Co": 1.01, "C": 0.85, "N": -1.47}, "mean_basin_volumes_Å3": {"Rb": 28.9, "Na": 8.8, "Co": 7.7, "C": 10.6, "N": 23.8}}, "structure": {"cell": {"a": 7.199, "b": 7.654, "c": 12.594, "beta": 124.1}, "sites": [["Rb", "4e", 0.2237, 0.0731, 0.7484], ["Na", "2a", 0, 0, 0], ["Co", "2d", 0.5, 0, 0.5], ["C", "4e", 0.2563, 0.1349, 0.4676], ["C", "4e", 0.3279, 0.7033, 0.9608], ["C", "4e", 0.4, 0.0192, 0.3277], ["N", "4e", 0.1035, 0.2186, 0.4454], ["N", "4e", 0.2181, 0.6721, 0.4353], ["N", "4e", 0.3366, 0.0343, 0.2205]], "relaxed_in": "r²SCAN", "starting_structure": "a calculated one from the Materials Project"}, "ground_state": {"method": "r²SCAN", "program": "our DFT code", "energy_above_hull_meV_per_atom": 46, "magnetic_order": "none"}, "notes_on_the_results": {"notes": ["The basins leave out 2% of the cell, where the density is under 0.001 electrons per bohr³."]}, "run_times": {"this_property": ["Our DFT code, r²SCAN single point with Bader charges (32 atoms, 72 k-points): 23 s on 16 vCPUs (AMD EPYC)."]}}